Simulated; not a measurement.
{"material": "amorphous Co₆₆B₂₇Fe₇", "nominal_atomic_percent": {"B": 27.0, "Co": 66.0, "Fe": 7.0}, "how_its_cells_were_made": "The learned potential PET-OMat-S 1.0 cooled 4 melts of about 100 atoms (starting temperature 2400 to 2500 K) at 67 to 70 K/ps, with its pressure corrected to DFT's, to 45% of their starting temperature, and then to 300 K in a few ps. VASP, in r²SCAN at one k-point, with collinear spin from a ferromagnetic start, then relaxed each glass's atoms and volume at 0 K. So fast a quench leaves more disorder than a real glass has, and the composition may really crystallise or unmix.", "cell": "Number 4 of 4. One cell's values scatter about the glass's.", "atoms_in_the_cell": {"B": 27, "Co": 67, "Fe": 7}, "structure": {"method": "A learned potential's quench, relaxed in r²SCAN by VASP.", "cubic_cell_side_angstrom": 9.809, "positions_angstrom": {"B": [[8.36, 8.14, 7.69], [2.55, 2.37, 2.66], [5.27, 8.33, 2.46], [7.47, 7.23, 0.76], [4.16, 6.22, 6.67], [2.55, 3.19, 9.17], [8.54, 5.08, 8.86], [9.48, 3.17, 2.29], [5.25, 8.99, 5.79], [3.24, 0.75, 2.48], [9.16, 9.49, 1.74], [1.52, 4.94, 4.38], [1.65, 0.55, 8.32], [1.58, 3.49, 7.58], [3.63, 7.08, 0.01], [8.51, 2.29, 8.54], [3.83, 7.45, 3.44], [7.39, 4.13, 6.28], [9.1, 0.55, 5.81], [8.55, 5.85, 3.48], [6.94, 7.35, 6.58], [5.96, 2.43, 2.78], [3.5, 1.19, 5.65], [7.6, 0.81, 4.81], [1.42, 7.21, 6.36], [5.03, 4.34, 0.77], [4.66, 5.89, 3.66]], "Co": [[2.05, 6.73, 2.72], [0.02, 6.59, 8.14], [6.5, 9.07, 3.95], [8.85, 3.52, 0.38], [7.87, 2.14, 6.48], [5.2, 7.17, 5.11], [6.94, 9.14, 8.9], [1.18, 5.13, 6.49], [3.98, 9.32, 4.1], [3.08, 4.5, 3.05], [4.41, 6.33, 1.76], [1.23, 8.45, 8.02], [8.44, 6.01, 6.45], [4.62, 2.9, 9.05], [3.09, 4.93, 0.39], [6.86, 5.18, 0.73], [9.27, 7.53, 2.43], [7.19, 9.0, 1.63], [7.2, 9.37, 6.45], [9.12, 6.02, 0.65], [0.9, 9.66, 0.21], [1.02, 4.78, 9.1], [6.77, 3.02, 4.54], [1.11, 3.18, 3.7], [0.73, 2.21, 8.95], [5.3, 0.62, 2.38], [3.54, 8.69, 1.55], [7.65, 1.31, 2.66], [9.32, 9.5, 3.88], [1.55, 3.37, 1.23], [7.85, 4.1, 2.68], [6.93, 3.94, 8.38], [9.23, 3.87, 7.49], [2.74, 1.23, 0.4], [9.56, 8.38, 6.13], [4.69, 4.55, 5.13], [1.58, 0.18, 6.26], [6.88, 5.38, 4.61], [2.0, 1.02, 4.14], [5.51, 4.35, 2.74], [0.35, 6.53, 4.61], [5.51, 7.84, 0.3], [0.6, 2.25, 6.23], [2.89, 6.24, 5.05], [9.21, 0.38, 7.86], [9.11, 2.04, 4.25], [2.74, 6.58, 8.07], [2.88, 1.88, 7.53], [3.29, 8.34, 6.39], [3.32, 8.95, 8.9], [7.31, 6.66, 8.64], [5.07, 0.52, 0.15], [6.01, 5.52, 6.85], [1.43, 9.08, 2.39], [8.42, 1.01, 0.34], [8.95, 8.32, 9.72], [4.16, 2.69, 1.57], [6.53, 2.69, 0.82], [5.62, 1.05, 5.22], [1.73, 8.37, 4.54], [0.38, 5.12, 2.5], [4.21, 2.36, 3.98], [5.01, 5.65, 8.99], [5.23, 7.78, 7.65], [3.51, 4.39, 7.49], [9.09, 4.28, 4.93], [6.63, 1.51, 8.42]], "Fe": [[2.64, 3.34, 5.52], [1.51, 7.16, 0.43], [6.71, 6.71, 2.64], [5.33, 2.89, 6.71], [0.53, 1.38, 2.04], [7.98, 7.55, 4.64], [4.81, 0.44, 7.46]]}}, "density": {"method": "The volume that VASP's r²SCAN gave after the learned potential's quench.", "known_error": "Against 31 measured amorphous metals it was 3% high on average, and its root-mean-square error in a change was 9%.", "g_per_cm3": 8.15}}